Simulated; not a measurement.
{"material": "TaRh3", "structure_type": "space group Pm-3m", "space_group": "Pm-3m (221)", "method": "Plane-wave PAW DFT, on a perfect, fully ordered crystal. r²SCAN, PBEsol and RPBE each relaxed it at 0 K within its space group, and searched its primitive cell for a lower electronic or magnetic state. Each keeps its own lattice. The main method is r²SCAN, whose lattice and moments any further method takes, with no such search. Spin–orbit coupling is left out unless it's named. The linearised Boltzmann equation was solved with harmonic phonons and their couplings from density-functional perturbation theory. It leaves out thermal expansion, anharmonicity, defects, and scattering by other electrons or by spins. A mean resistivity is that of the mean conductivity. A mean free path is the Fermi surface's ρλ over the resistivity, unless it's weighted by the current.", "lab_check": "This method missed its lab check. At room temperature the main method differed from the measured phonon-limited resistivities of 10 compounds by a factor of 1.6 on average (7 too low). Studies of one compound can differ by 70%. It differed from 16 less certain values, most of which include defects' resistance, by a factor of 1.9 on average (15 too low).", "conventional_cell_by_method": {"r²SCAN": {"a_A": 3.8649}, "PBEsol": {"a_A": 3.8467}, "RPBE": {"a_A": 3.9141}}, "primitive_cell_in_r²SCAN": {"vectors_A": [[3.8649, 0.0, 0.0], [0.0, 3.8649, 0.0], [0.0, 0.0, 3.8649]], "fractional_sites": [["Ta", 0.0, 0.0, 0.0], ["Rh", 0.0, 0.5, 0.5], ["Rh", 0.5, 0.0, 0.5], ["Rh", 0.5, 0.5, 0.0]]}, "by_method": {"r²SCAN": {"resistivity_uohm_cm": {"295 K": 8.28, "373 K": 10.7, "673 K": 20.1}, "at_295_K": {"mean_free_path_nm": 12.1, "current_weighted_mean_free_path_nm": 14.2}, "on_the_0_K_Fermi_surface": {"electron_phonon_coupling": 0.237, "transport_coupling": 0.239, "log_mean_phonon_meV": 20.8, "squared_plasma_energy_eV2": 31.8}}, "PBEsol": {"resistivity_uohm_cm": {"295 K": 7.93, "373 K": 10.3, "673 K": 19.2}, "at_295_K": {"mean_free_path_nm": 12.2, "current_weighted_mean_free_path_nm": 14.3}, "on_the_0_K_Fermi_surface": {"electron_phonon_coupling": 0.225, "transport_coupling": 0.229, "log_mean_phonon_meV": 21.3, "squared_plasma_energy_eV2": 31.5}}, "RPBE": {"resistivity_uohm_cm": {"295 K": 9.4, "373 K": 12.2, "673 K": 22.6}, "at_295_K": {"mean_free_path_nm": 10.6, "current_weighted_mean_free_path_nm": 12.4}, "on_the_0_K_Fermi_surface": {"electron_phonon_coupling": 0.24, "transport_coupling": 0.244, "log_mean_phonon_meV": 19.5, "squared_plasma_energy_eV2": 28.8}}, "r²SCAN with spin–orbit coupling": {"resistivity_uohm_cm": {"295 K": 8.58, "373 K": 11.1, "673 K": 20.8}, "at_295_K": {"mean_free_path_nm": 11.8, "current_weighted_mean_free_path_nm": 13.8}, "on_the_0_K_Fermi_surface": {"electron_phonon_coupling": 0.238, "transport_coupling": 0.24, "log_mean_phonon_meV": 20.8, "squared_plasma_energy_eV2": 30.9}}}, "mean_resistivity_at_295_K": {"range_across_methods_as_percent_of_their_mean": 17.0, "over_copper's_in_the_same_functional": {"r²SCAN": 4.99, "PBEsol": 4.89, "RPBE": 5.04, "r²SCAN with spin–orbit coupling": 5.18}}, "convergence_in_r²SCAN_at_295_K": {"meshes": {"electrons": [16, 16, 16], "phonons": [4, 4, 4], "scattering": [16, 16, 16]}, "compared_with": {"electrons": [24, 24, 24], "phonons": [6, 6, 6], "scattering": [24, 24, 24]}, "largest_change_of_the_resistivity_along_an_axis_percent": 0.0}, "run_times": ["r²SCAN relaxation of the crystal, with a search for lower electronic states, in the DFT code (4 atoms): 46 s on 32 vCPUs (AMD EPYC).", "PBEsol relaxation of the crystal, with a search for lower electronic states, in the DFT code (4 atoms): 14 s on 32 vCPUs (AMD EPYC).", "RPBE relaxation of the crystal, with a search for lower electronic states, in the DFT code (4 atoms): 14 s on 32 vCPUs (AMD EPYC).", "r²SCAN phonons and phonon-limited resistivity, in the DFT code (4 atoms): 379 s on 32 vCPUs (Intel Xeon).", "PBEsol phonons and phonon-limited resistivity, in the DFT code, 2 runs (4 atoms): 46 to 56 s each on one H100.", "RPBE phonons and phonon-limited resistivity, in the DFT code, 2 runs (4 atoms): 42 to 61 s each on one H100.", "r²SCAN with spin–orbit coupling phonons and phonon-limited resistivity, in the DFT code (4 atoms): 1,715 s on 32 vCPUs (Intel Xeon).", "r²SCAN phonons and phonon-limited resistivity, in the DFT code, 2 runs (4 atoms): 57 to 133 s each on one H100.", "r²SCAN with spin–orbit coupling phonons and phonon-limited resistivity, in the DFT code (4 atoms): 122 s on one H100."]}